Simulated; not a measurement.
{"formula": "VIrGe", "space_group": "F-43m", "property": "Bader charges", "method": {"name": "r²SCAN, with Bader's analysis of the density", "program": "our DFT code", "known_error": "In our tests on over 100 crystals, our DFT code's and VASP's mean charges of an element differed by 0.01 e in the median, and by about 0.3 e at most, in perchlorates, where our DFT code's match a calculation with all the electrons."}, "notes": ["A Bader charge is not an oxidation state: in a salt it's usually smaller, and in an alloy it also counts how the atoms share the space.", "Our own script averages the atoms' charges, and gives any maximum of the density on a bond between two like atoms of a non-metal or metalloid to those atoms.", "The values leave out spin–orbit coupling.", "The remaining notes are on the crystal's structure and ground state.", "In an intermetallic compound, boride, carbide or silicide of a transition metal, the gap in r²SCAN can be too wide as well as too narrow."], "values": {"mean_charges_e": {"V": 1.3, "Ir": -1.49, "Ge": 0.19}, "mean_basin_volumes_Å3": {"V": 10.3, "Ir": 22.5, "Ge": 15.9}}, "structure": {"cell": {"a": 5.797}, "sites": [["V", "4a", 0, 0, 0], ["Ir", "4c", 0.25, 0.25, 0.25], ["Ge", "4b", 0.5, 0.5, 0.5]], "relaxed_in": "r²SCAN", "starting_structure": "a calculated one from the Alexandria database"}, "ground_state": {"method": "r²SCAN", "program": "our DFT code", "energy_above_hull_meV_per_atom": 0, "magnetic_order": "none"}, "run_times": {"this_property": ["Our DFT code, r²SCAN single point with Bader charges (3 atoms, 9×9×9 k-mesh): 6 s on 4 vCPUs (AMD EPYC)."]}}